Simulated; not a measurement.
{"formula": "LuTiSi", "space_group": "P4/nmm", "property": "a calculation that gave no result", "of": {"calculation": "magnetocrystalline anisotropy", "settings": {"functional": "r2SCAN", "self-consistent": false}}, "method": {"name": "magnetocrystalline anisotropy, for the crystal as relaxed in r²SCAN", "program": "dft"}, "notes": ["The remaining notes are on the crystal's structure and ground state.", "r²SCAN can give a metal moments that are too large, or that the real one lacks, and can choose the wrong order."], "structure": {"origin_choice": 2, "cell": {"a": 3.96, "c": 7.437}, "sites": [["Lu", "2c", 0.25, 0.25, 0.3481], ["Ti", "2a", 0.75, 0.25, 0], ["Si", "2c", 0.25, 0.25, 0.753]], "relaxed_in": "r²SCAN", "starting_structure": "a calculated one from the Materials Project"}, "ground_state": {"method": "r²SCAN", "program": "dft", "energy_above_hull_meV_per_atom": 0, "magnetic_order": "ferromagnetic"}, "notes_on_the_results": {"notes": ["The anisotropy is not settled, since the spins' response to spin–orbit coupling could not be solved."]}, "run_times": {"this_calculation": ["r²SCAN single point with force-theorem magnetic anisotropy, stopped by an error (6 atoms, 432 k-points, spin-polarised): 20 s on 16 vCPUs (AMD EPYC)."]}}